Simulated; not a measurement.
{"material": "amorphous In₂O₃", "defect": "interstitial C", "method": "These results are calculated by density functional theory, in the hybrid HSE06 unless a key names another functional. The film is modelled by 6 periodic cells, with no surface, which were chosen from 8 for a low energy and a wide gap. First the learned potential PET-MAD-S 1.6 quenched them from the melt at about 60 K/ps, with springs to keep hot anions from pairing. r²SCAN then aged each by keeping whichever of over 100 local disturbances lowered it, and r²SCAN+rVV10 relaxed it to zero stress. Plain r²SCAN then relaxed its atoms once more. Each site is a random hollow of a cell. The film only relaxes about the defect, and isn't melted or annealed with it, so an impurity that was there during growth may be bonded otherwise. The search can move the defect by a bond or more, and to another place at each charge. Our plane-wave PAW DFT code relaxed each charge at fixed volume and spin, first in r²SCAN (500 eV) from distorted starts and from the neighbouring charges' structures, and then in HSE06 (450 eV) from the best of those, at the k-point (¼, ¼, ¼), with Γ too for the band edges. Spin–orbit coupling and zero-point motion are left out. Charged cells have Kumagai and Oba's correction, and vertical levels that of Gake et al., both in our own code, with the film's dielectric constants from perturbation theory in r²SCAN, at Γ in one to three of its cells. A carrier that is trapped away from the defect gets a point charge of its own, even in a neutral cell. Where such a neutral has one pair and no spin, the defect's point charge is shifted by the dipole of the ions' moves. With a distant carrier the correction is rough, and can be off by more than the error stated below.", "known_error": "In our tests, mostly on vacancies, H and main-group guests in oxides and nitrides, a site's thermodynamic level in HSE06 moved by 0.05 eV in VASP at the same structures (root mean square), by 0.2 in a cell four times as large, and by 0.2 with 60% more starts, which moved a mean of six sites by 0.1. Most hardly moved, and a few by 1 eV or more. Those starts moved HSE06's vertical levels by 0.4 eV, and formation energies in both HSE06 and r²SCAN by 0.2, apart from two sites in Si₃N₄. Where we compared them, HSE06's gaps of such cells lay from about 1.5 eV under measured ones (SiO₂ and AlN) to about 1 over (Nb₂O₅), so whether a level near an edge is in a real film's gap isn't settled.", "check_against_measurements": "In HSE06, eleven vertical levels in amorphous oxides were 0.9 eV from measured absorption, photoemission and detrapping energies (root mean square), which misses our bar of 0.6, though an absorption also has the attraction that these leave out. The error in a change was 1.2 eV, against 2.1 for predicting none. HSE06's thermodynamic levels in two silicate glasses failed against redox potentials in melts: under 80% of pairs were in order, and changes were worse than predicting none. A melt compensates each charge and these cells don't, and the errors follow the defect's charge, by about 1 eV for each unit.", "definitions": "A level is the Fermi level at which two relaxed charges are equal in energy, whatever barrier lies between them. A vertical level keeps the atoms of its first charge, and has no attraction between electron and hole. Each method's edges are its own highest filled and lowest empty levels of the same cell with nothing added. They can be tail states, and they and the film's own traps can lie on the miscoordinated atoms that a fast quench leaves. U is the level at which a charge gains an electron less that at which it loses one. It is given only at sites where every carrier is on or beside the defect, and the spin on the C changes in both steps with no bond between anions made or broken, so its mean needn't be the difference of the mean levels. A carrier counts as spread if under about half of it lies in a sphere of 15 atoms' volume. So small a cell can't hold a shallow, hydrogen-like state. A state with no unpaired electron is spin-restricted. Each method has its own state of each charge, which is the lowest that it found before any correction, except that one with a spread carrier has to be 0.7 eV lower to count, and one with a carrier trapped elsewhere 0.5 eV. Charges that weren't tried can be lower, as the film itself can trap further carriers. A bond is any contact within 0.45 Å of the covalent radii's sum that no third atom bridges at over 80°. But two cations, or two anions, that have two N or O neighbours in common count as bonded only if they share a filled orbital near the gap. Formation energies have the Fermi level at the method's own valence edge, and exchange atoms with graphite. They leave out what the glass itself gained, where undoing the defect shows a gain. If the C held all the change, its formal valence would be the charge.", "charges_tried": ["+4", "+3", "+2", "+1", "0", "−1", "−2", "−3", "−4"], "sites": 5, "further_sites_left_out_as_their_cells_began_to_crystallise_in_the_search": ["site 3 of 6"], "levels": [{"charges": "+4/+3", "above_valence_edge_in_hse06_ev": null, "below_conduction_edge_in_hse06_ev": null, "above_valence_edge_by_site_in_hse06_ev": [null, null, null, null, null], "notes_on_hse06": ["At all 5 sites there is no value, as a carrier is spread over the cell at charge +3."]}, {"charges": "+3/+2", "above_valence_edge_in_hse06_ev": null, "below_conduction_edge_in_hse06_ev": null, "above_valence_edge_by_site_in_hse06_ev": [null, null, null, null, null], "notes_on_hse06": ["At 4 of the 5 sites there is no value, as a carrier is spread over the cell at charge +3.", "At 1 of the 5 sites there is no value, as a carrier is spread over the cell at charge +3 and +2."]}, {"charges": "+2/+1", "above_valence_edge_in_hse06_ev": null, "below_conduction_edge_in_hse06_ev": null, "above_valence_edge_by_site_in_hse06_ev": [null, null, null, null, null], "notes_on_hse06": ["At 4 of the 5 sites there is no value, as a carrier is spread over the cell at charge +1.", "At 1 of the 5 sites there is no value, as a carrier is spread over the cell at charge +2 and +1."]}, {"charges": "+1/0", "above_valence_edge_in_hse06_ev": null, "below_conduction_edge_in_hse06_ev": null, "above_valence_edge_by_site_in_hse06_ev": [null, null, null, null, null], "notes_on_hse06": ["At 4 of the 5 sites there is no value, as a carrier is spread over the cell at charge +1 and 0.", "At 1 of the 5 sites there is no value, as a carrier is spread over the cell at charge +1."]}, {"charges": "0/−1", "above_valence_edge_in_hse06_ev": {"mean": 3.7, "sites": 1}, "below_conduction_edge_in_hse06_ev": {"mean": -1.51, "sites": 1}, "above_valence_edge_by_site_in_hse06_ev": [3.7, null, null, null, null], "notes_on_hse06": ["At 4 of the 5 sites there is no value, as a carrier is spread over the cell at charge 0 and −1.", "At 1 of the 5 sites it lies above the conduction edge, so charge −1 is at best metastable.", "At 1 of the 5 sites a carrier lies mainly on the film's atoms beyond the defect's first neighbours at charge 0, in a trap that the film has anyway or that the defect made."]}, {"charges": "−1/−2", "above_valence_edge_in_hse06_ev": {"mean": 2.96, "sites": 1}, "below_conduction_edge_in_hse06_ev": {"mean": -0.76, "sites": 1}, "above_valence_edge_by_site_in_hse06_ev": [2.96, null, null, null, null], "above_valence_edge_in_r2scan_ev": {"mean": 2.21, "sites": 1}, "notes_on_hse06": ["At 2 of the 5 sites there is no value, as a carrier is spread over the cell at charge −1.", "At 2 of the 5 sites there is no value, as a carrier is spread over the cell at charge −1 and −2.", "At 1 of the 5 sites it lies above the conduction edge, so charge −2 is at best metastable."]}, {"charges": "−2/−3", "above_valence_edge_in_hse06_ev": null, "below_conduction_edge_in_hse06_ev": null, "above_valence_edge_by_site_in_hse06_ev": [null, null, null, null, null], "notes_on_hse06": ["At 3 of the 5 sites there is no value, as a carrier is spread over the cell at charge −3.", "At 2 of the 5 sites there is no value, as a carrier is spread over the cell at charge −2 and −3."]}, {"charges": "−3/−4", "above_valence_edge_in_hse06_ev": null, "below_conduction_edge_in_hse06_ev": null, "above_valence_edge_by_site_in_hse06_ev": [null, null, null, null, null], "notes_on_hse06": ["At all 5 sites there is no value, as a carrier is spread over the cell at charge −3 and −4."]}, {"charges": "+4/+2", "above_valence_edge_in_hse06_ev": {"mean": 2.23, "standard_deviation": 0.23, "sites": 4}, "below_conduction_edge_in_hse06_ev": {"mean": -0.15, "standard_deviation": 0.12, "sites": 4}, "above_valence_edge_by_site_in_hse06_ev": [2.44, 2.17, 2.38, null, 1.93], "above_valence_edge_where_all_carriers_are_on_or_beside_the_defect_in_hse06_ev": {"mean": 2.05, "standard_deviation": 0.17, "sites": 2}, "above_valence_edge_in_r2scan_ev": {"mean": 1.18, "standard_deviation": 0.18, "sites": 2}, "notes_on_hse06": ["At 4 of the 5 sites it lies above the conduction edge, so charge +2 is at best metastable.", "At 2 of the 5 sites a carrier lies mainly on the film's atoms beyond the defect's first neighbours at charge +2, in a trap that the film has anyway or that the defect made.", "At 1 of the 5 sites there is no value, as a carrier is spread over the cell at charge +2."]}, {"charges": "+2/0", "above_valence_edge_in_hse06_ev": {"mean": 2.84, "sites": 1}, "below_conduction_edge_in_hse06_ev": {"mean": -0.65, "sites": 1}, "above_valence_edge_by_site_in_hse06_ev": [2.84, null, null, null, null], "notes_on_hse06": ["At 3 of the 5 sites there is no value, as a carrier is spread over the cell at charge 0.", "At 1 of the 5 sites it lies above the conduction edge, so charge 0 is at best metastable.", "At 1 of the 5 sites a carrier lies mainly on the film's atoms beyond the defect's first neighbours at charge +2 and 0, in a trap that the film has anyway or that the defect made.", "At 1 of the 5 sites there is no value, as a carrier is spread over the cell at charge +2 and 0."]}, {"charges": "0/−2", "above_valence_edge_in_hse06_ev": {"mean": 3.33, "sites": 1}, "below_conduction_edge_in_hse06_ev": {"mean": -1.13, "sites": 1}, "above_valence_edge_by_site_in_hse06_ev": [3.33, null, null, null, null], "notes_on_hse06": ["At 2 of the 5 sites there is no value, as a carrier is spread over the cell at charge 0.", "At 2 of the 5 sites there is no value, as a carrier is spread over the cell at charge 0 and −2.", "At 1 of the 5 sites it lies above the conduction edge, so charge −2 is at best metastable.", "At 1 of the 5 sites a carrier lies mainly on the film's atoms beyond the defect's first neighbours at charge 0, in a trap that the film has anyway or that the defect made."]}], "vertical_levels": [{"from_charge": "+2", "to_charge": "+3", "above_valence_edge_in_hse06_ev": {"mean": -0.46, "standard_deviation": 0.09, "sites": 2}, "below_conduction_edge_in_hse06_ev": {"mean": 2.46, "standard_deviation": 0.04, "sites": 2}, "above_valence_edge_by_site_in_hse06_ev": [null, -0.4, null, null, -0.52], "notes_on_hse06": ["At 3 of the 5 sites there is no value, as a carrier lay away from the defect, the orbital nearest the gap wasn't the defect's, the changed state wasn't found on it, or a calculation failed. Any mean leaves such sites out.", "At 2 of the 5 sites it lies within the valence band."]}, {"from_charge": "−1", "to_charge": "0", "above_valence_edge_in_hse06_ev": {"mean": 1.49, "sites": 1}, "below_conduction_edge_in_hse06_ev": {"mean": 0.71, "sites": 1}, "above_valence_edge_by_site_in_hse06_ev": [1.49, null, null, null, null], "notes_on_hse06": ["At 4 of the 5 sites there is no value, as a carrier lay away from the defect, the orbital nearest the gap wasn't the defect's, the changed state wasn't found on it, or a calculation failed. Any mean leaves such sites out."]}, {"from_charge": "−2", "to_charge": "−1", "above_valence_edge_in_hse06_ev": {"mean": 1.98, "standard_deviation": 0.08, "sites": 2}, "below_conduction_edge_in_hse06_ev": {"mean": 0.17, "standard_deviation": 0.15, "sites": 2}, "above_valence_edge_by_site_in_hse06_ev": [1.92, 2.03, null, null, null], "notes_on_hse06": ["At 3 of the 5 sites there is no value, as a carrier lay away from the defect, the orbital nearest the gap wasn't the defect's, the changed state wasn't found on it, or a calculation failed. Any mean leaves such sites out."]}], "states_in_hse06": [{"charge": "+4", "sites_where_it_is_the_lowest_of_the_charges_tried_somewhere_in_the_gap": 5, "sites_by_unpaired_electrons": {"0": 5}, "bonds_of_the_added_C": {"O": {"mean_number": 3.0, "mean_length_angstrom": 1.28}}, "formation_energy_in_r2scan_ev": {"mean": -4.68, "standard_deviation": 1.5, "sites": 5}}, {"charge": "+3", "sites_by_where_its_carriers_lie": {"some spread over the cell": 5}, "sites_where_it_is_the_lowest_of_the_charges_tried_somewhere_in_the_gap": 0}, {"charge": "+2", "sites_by_where_its_carriers_lie": {"some trapped elsewhere in the film": 2, "on or beside the defect": 2, "some spread over the cell": 1}, "sites_where_it_is_the_lowest_of_the_charges_tried_somewhere_in_the_gap": 0, "sites_by_unpaired_electrons": {"0": 4}, "the_guests_spin_and_bonds_are_of": "the 2 of these sites with no carrier elsewhere", "bonds_of_the_added_C": {"O": {"mean_number": 2.0, "mean_length_angstrom": 1.28}, "In": {"mean_number": 1.0, "mean_length_angstrom": 2.27}}, "formation_energy_in_r2scan_ev": {"mean": -1.02, "standard_deviation": 0.03, "sites": 2}}, {"charge": "+1", "sites_by_where_its_carriers_lie": {"some spread over the cell": 5}, "sites_where_it_is_the_lowest_of_the_charges_tried_somewhere_in_the_gap": 0}, {"charge": "0", "sites_by_where_its_carriers_lie": {"some spread over the cell": 4, "some trapped elsewhere in the film": 1}, "sites_where_it_is_the_lowest_of_the_charges_tried_somewhere_in_the_gap": 0, "sites_by_unpaired_electrons": {"0": 1}, "bonds_of_the_added_C": {"O": {"mean_number": 3.0, "mean_length_angstrom": 1.39}, "In": {"mean_number": 1.0, "mean_length_angstrom": 2.15}}}, {"charge": "−1", "sites_by_where_its_carriers_lie": {"some spread over the cell": 4, "on or beside the defect": 1}, "sites_where_it_is_the_lowest_of_the_charges_tried_somewhere_in_the_gap": 0, "sites_by_unpaired_electrons": {"1": 1}, "sites_by_element_with_most_spin": {"C": 1}, "spin_on_the_added_C_where_the_state_has_unpaired_electrons": {"mean": 0.61, "sites": 1}, "bonds_of_the_added_C": {"In": {"mean_number": 3.0, "mean_length_angstrom": 2.3}, "O": {"mean_number": 1.0, "mean_length_angstrom": 1.38}}, "formation_energy_in_r2scan_ev": {"mean": 6.02, "sites": 1}}, {"charge": "−2", "sites_by_where_its_carriers_lie": {"on or beside the defect": 2, "some spread over the cell": 2, "some trapped elsewhere in the film": 1}, "sites_where_it_is_the_lowest_of_the_charges_tried_somewhere_in_the_gap": 0, "sites_by_unpaired_electrons": {"0": 3}, "the_guests_spin_and_bonds_are_of": "the 2 of these sites with no carrier elsewhere", "bonds_of_the_added_C": {"In": {"mean_number": 3.0, "mean_length_angstrom": 2.16}, "O": {"mean_number": 1.0, "mean_length_angstrom": 1.45}}, "formation_energy_in_r2scan_ev": {"mean": 8.42, "standard_deviation": 0.5, "sites": 3}}, {"charge": "−3", "sites_by_where_its_carriers_lie": {"some spread over the cell": 5}, "sites_where_it_is_the_lowest_of_the_charges_tried_somewhere_in_the_gap": 0}, {"charge": "−4", "sites_by_where_its_carriers_lie": {"some spread over the cell": 5}, "sites_where_it_is_the_lowest_of_the_charges_tried_somewhere_in_the_gap": 0}], "film": {"cells": 6, "atoms_in_a_cell": {"In": 42, "O": 63}, "atoms_of_all_its_cells_by_number_of_bonds_in_r2scan": {"In": {"4": 3, "5": 90, "6": 153, "7": 6}, "O": {"3": 90, "4": 288}}, "density_in_r2scan_rvv10_g_per_cm3": 7.04, "static_dielectric_constant_in_r2scan": 15.31, "electronic_dielectric_constant_in_r2scan": 4.63, "gap_in_hse06_ev": 2.12, "gap_in_r2scan_ev": 1.12, "cells_found_to_trap_one_hole_stably_with_nothing_added_in_hse06": "6 of 6", "level_of_that_hole_above_valence_edge_in_hse06_ev": {"mean": 0.68, "standard_deviation": 0.09, "sites": 6}, "cells_found_to_trap_one_electron_stably_with_nothing_added_in_hse06": "0 of 6"}, "run_times": ["a batch of r²SCAN relaxations in our DFT code, 382 runs (105 to 106 atoms): 16 to 1,948 s each on 16 vCPUs (AMD EPYC, Intel Xeon).", "a batch of r²SCAN single points in our DFT code, 6 runs (105 atoms): 11 to 14 s each on 16 vCPUs (AMD EPYC).", "a batch of HSE06 relaxations in our DFT code, 90 runs (105 to 106 atoms): 89 to 1,057 s each on 16 vCPUs (AMD EPYC).", "a batch of HSE06 single points in our DFT code, 9 runs (105 to 106 atoms): 35 to 548 s each on 16 vCPUs (AMD EPYC).", "a further HSE06 relaxation in our DFT code, 3 runs (106 atoms): 389 to 1,056 s each on 16 vCPUs (Intel Xeon).", "a further HSE06 relaxation in our DFT code, 4 runs (106 atoms): 274 to 1,407 s each on 8 vCPUs (Intel Xeon).", "a further r²SCAN relaxation in our DFT code, 3 runs (106 atoms): 25 to 46 s each on 16 vCPUs (Intel Xeon).", "a further r²SCAN relaxation in our DFT code, 11 runs (106 atoms): 99 to 153 s each on 4 vCPUs (Intel Xeon).", "a further r²SCAN relaxation in our DFT code, 2 runs (106 atoms): 47 to 79 s each on 8 vCPUs (Intel Xeon)."]}